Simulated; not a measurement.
{"formula": "CsI2", "space_group": "C2/m", "property": "Bader charges", "method": {"name": "r²SCAN+rVV10, with Bader's analysis of the density", "program": "our DFT code", "known_error": "In our tests on over 100 crystals, our DFT code's and VASP's mean charges of an element differed by 0.01 e in the median, and by about 0.3 e at most, in perchlorates, where our DFT code's match a calculation with all the electrons."}, "notes": ["Sites are numbered by element in the order of the structure's list, and are given only where an element's atoms differ by 0.05 e or more.", "A Bader charge is not an oxidation state: in a salt it's usually smaller, and in an alloy it also counts how the atoms share the space.", "Our own script averages the atoms' charges, and gives any maximum of the density on a bond between two like atoms of a non-metal or metalloid to those atoms.", "The values leave out spin–orbit coupling.", "The remaining notes are on the crystal's structure and ground state.", "The gap of a halide in r²SCAN+rVV10 is typically 25 to 35% too narrow, by our tests."], "values": {"mean_charges_e": {"Cs": 0.83, "I": -0.41}, "charges_of_unlike_sites_e": {"I1": -0.61, "I2": -0.22}, "mean_basin_volumes_Å3": {"Cs": 40.2, "I": 53.8}}, "structure": {"cell": {"a": 9.924, "b": 7.042, "c": 9.447, "beta": 90.44}, "sites": [["Cs", "4i", 0.2244, 0, 0.2346], ["I", "4i", 0.1512, 0, 0.8373], ["I", "4i", 0.3946, 0, 0.6056]], "relaxed_in": "r²SCAN+rVV10", "starting_structure": "a calculated one from the Alexandria database"}, "ground_state": {"method": "r²SCAN+rVV10", "program": "our DFT code", "energy_above_hull_meV_per_atom": 51, "magnetic_order": "none"}, "notes_on_the_results": {"notes": ["The basins leave out 11% of the cell, where the density is under 0.001 electrons per bohr³."]}, "run_times": {"this_property": ["Our DFT code, r²SCAN+rVV10 single point with Bader charges (6 atoms, 128 k-points): 36 s on 4 vCPUs (Intel Xeon)."]}}